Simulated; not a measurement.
{"formula": "LaAlSi", "space_group": "P-6m2", "property": "orbital make-up of the electronic states", "method": {"name": "r²SCAN, with Löwdin's projections of the states", "program": "our DFT code", "known_error": "In our tests on 61 crystals, our DFT code and VASP agreed within 0.05 eV on a centre and 1 point on a share nine times in ten, but another choice of orbitals often changes a share by 10 to 60% of itself, and typically moves a centre by 0.1 eV, or by 0.3 for an early metal's d and 0.7 for a metal's p."}, "notes": ["Our DFT code projects the states on free atoms' orbitals, made orthogonal by Löwdin's method, and our own script averages over energy, so counts and shares are approximate.", "A shell's centre is the mean energy of the middle 80% of its filled states, over all its element's atoms, and its marks are the means around their 10% and 90% points. Its count includes its share of the bonds, so a formally empty shell has one too.", "Energies are from the Fermi level, and states are counted down to −12 eV, or −17 for La 5d, Al 3p and Si 3p. A shell may have gaps between its marks, so its centre is a mean and needn't be a level. Weight in a distant band can pull a mark far out, and the centre too.", "Densities of states are of both spins, and are converged to about 5%, except beside narrow peaks and in dips. Those at the Fermi level are averaged over about 0.1 eV, so beside a steep edge they take in its tail.", "The rest of the states lies in shells that aren't named, such as most elements' outer s, or in no orbital, as between the atoms. Most metals' empty p shells aren't projected on, so their neighbours' counts and shares take in part of that weight.", "The d shell of La is wide enough to take in part of the neighbours' states, so its weight in the filled states and at the Fermi level can be too high.", "The f shell of La is empty in the free atom, so its count is mixed in from other states, and its weight in the filled states and at the Fermi level depends much on the projection."], "caution": "The crystal's structure or ground state is in some doubt; see the notes after the results.", "values": {"filled_shells": {"La 5d": {"electrons_per_atom": 2.3, "centre_eV": -2.22, "lower_mark_eV": -6.9, "upper_mark_eV": -0.6}, "La 4f": {"electrons_per_atom": 0.1, "centre_eV": -2.09, "lower_mark_eV": -5.6, "upper_mark_eV": -0.3}, "Al 3p": {"electrons_per_atom": 2.0, "centre_eV": -3.47, "lower_mark_eV": -8.7, "upper_mark_eV": -1.1}, "Si 3p": {"electrons_per_atom": 3.0, "centre_eV": -3.27, "lower_mark_eV": -6.0, "upper_mark_eV": -1.8}}, "states_at_the_fermi_level_per_eV_per_atom": 0.23, "mean_states_per_eV_per_atom_in_ranges_from_the_fermi_level": {"−1.5 to 0 eV": 0.44, "−0.3 to 0 eV": 0.14, "0 to 0.3 eV": 0.35, "0 to 1.5 eV": 0.67}, "shares_at_the_fermi_level_percent": {"La 5d": 42, "Al 3p": 20, "Si 3p": 12, "La 4f": 11, "the rest": 16}, "states_at_the_fermi_level_per_eV_per_atom_of_its_element": {"La 5d": 0.28, "La 4f": 0.072, "Al 3p": 0.14, "Si 3p": 0.08}}, "structure": {"cell": {"a": 4.243, "c": 4.45}, "sites": [["La", "1a", 0, 0, 0], ["Al", "1d", "1/3", "2/3", 0.5], ["Si", "1f", "2/3", "1/3", 0.5]], "relaxed_in": "r²SCAN", "starting_structure": "a calculated one from the Alexandria database"}, "ground_state": {"method": "r²SCAN", "program": "our DFT code", "energy_above_hull_meV_per_atom": 13, "magnetic_order": "none"}, "notes_on_the_results": {"notes": ["Within 1.5 eV of the Fermi level the density of states, per eV and atom and averaged over about 0.1 eV, is highest (1.01) at −1.30 eV. It stays above half of that from −1.43 to −0.83 eV. Within 1.5 eV of the Fermi level it is lowest (0.12) at −0.20 eV.", "The remaining notes are on the crystal's structure and ground state.", "The crystal lies 13 meV per atom above another structure of this formula, one from the Materials Project in space group I4_1md."]}, "run_times": {"this_property": ["Our DFT code, r²SCAN single point with density of states (3 atoms, 800 k-points, 4,860-point k-mesh for the density of states): 17 s on 4 vCPUs (AMD EPYC)."]}}